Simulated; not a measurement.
{"formula": "Li2PdO2", "space_group": "Immm", "property": "doping limits", "method": {"name": "r²SCAN supercells of the charged native defects, at one k-point, corrected for their size, and set against HSE06's band edges", "program": "VASP 6.6.1, with our DFT code for the band edges and the permittivity, and pydefect 0.10.1 for the correction", "known_error": "Where two crystals' limits differed by 0.75 eV or more, the one with the lower value had reached the higher measured carrier density in 26 of 26 p-type pairs, mostly against three oxides, and 36 of 47 n-type ones, and in wide gaps the limits can be too hopeful by 0.7 eV or more."}, "notes": ["The limits are from vacancies of Li, Pd and O; interstitial Li, Pd and O; the antisites O on Li, O on Pd, Li on O, Pd on O, Pd on Li and Li on Pd. Net charges are in brackets, with any spin. With its electrons paired, each is taken at its usual charges, or, if it has none, at growing charges of both signs, up to one that is too great for it, and beyond 4 only as far as its ions' full charges lead. Unpaired electrons are tried where one of those states has a level for them. A listed state needn't be the defect's stable one anywhere in the gap, and at a high charge may include carriers that the host traps beside it. The supercell has 80 atoms, and its images lie 9.6 Å apart. There, at one mean-value k-point, away from Γ, VASP relaxed 62 defect structures with PBEsol, and then, with r²SCAN, each defect's best at each charge that it held. A relaxation stops, often at its first step in the second functional, once it is predicted to gain under 4 meV more in the first or 8 meV in the second, and that gain is counted. One that runs out of steps may have up to 50 meV left. The size correction (after Kumagai and Oba) uses a static permittivity of 5.7 to 14.4 by axis.", "A limit is the Fermi level at which the first of these native defects costs nothing, and says nothing of whether a dopant dissolves or is shallow.", "The remaining notes are on the crystal's structure and ground state.", "In our tests on compounds of Rh, Ir, Pd, Pt or Au with oxygen or a halogen, the gap in r²SCAN was typically 30 to 50% narrower than HSE06's, which may itself be too wide."], "caution": "Some of these results are doubtful; see the notes after them.", "structure": {"cell": {"a": 2.991, "b": 3.743, "c": 9.203}, "sites": [["Li", "4i", 0, 0, 0.2992], ["Pd", "2a", 0, 0, 0], ["O", "4j", 0.5, 0, 0.1509]], "relaxed_in": "r²SCAN", "starting_structure": "a measured one from the Crystallography Open Database"}, "values": {"host_band_gap_eV": 3.2, "p_type_limit_above_valence_band_eV": -0.38, "n_type_limit_below_conduction_band_eV": 1.24, "growth_for_these_limits": "the best for each doping", "are_only_lower_bounds": true}, "ground_state": {"method": "r²SCAN", "program": "our DFT code", "energy_above_hull_meV_per_atom": 0, "magnetic_order": "none"}, "notes_on_the_results": {"notes": ["Aligned by the mean electrostatic potential, HSE06's valence-band top lies 0.96 eV below r²SCAN's, and its conduction-band bottom 0.66 eV above r²SCAN's, whose gap is 1.57 eV with the supercell's settings. In compounds of Pd, HSE06's gap may err either way, and the limits with it, which we haven't checked. The chemical potentials are bounded by the crystal's competing phases, calculated in our DFT code with r²SCAN at 0 K, and by O₂ at 1000 K and 1 bar, with free energies from CODATA and the NIST-JANAF tables. Any lower form of its own formula is ignored.", "p-type limit: −0.38 eV, counted from the valence-band top into the gap, and so inside the band. Only with the Fermi level there would interstitial Li (+) and Pd on Li (+) cost nothing. In a gap this wide, the error in that edge leaves it open whether p-type doping is hindered. This is in the growth that favours p-type doping most, with chemical potentials, counted from the elements at 0 K, of −2.47 eV for Li, −0.21 eV for Pd and −1.17 eV for O, in equilibrium with solid Li₂PdO₃ from the Materials Project.", "In that growth, with the Fermi level at the valence-band top, the formation energies, in the order in which the donors would pin it, are 0.38 eV for interstitial Li (+), 0.38 eV for Pd on Li (+), 1.99 eV for interstitial Pd (2+), 3.39 eV for Pd on O (2+), 2.55 eV for interstitial Pd (+, spin 1/2), 2.60 eV for Li on O (+), 3.49 eV for O on Li (+) and 3.86 eV for Pd on O (+, spin 1/2). Interstitial Li (+) has 2 Li at 2.19 Å, 4 O at 2.20 Å and 4 Pd at 2.43 Å.", "n-type limit: 1.24 eV, counted from the conduction-band bottom into the gap. With the Fermi level there, Li on Pd (−) costs nothing. This is in the growth that favours n-type doping most, with chemical potentials, counted from the elements at 0 K, of −2.49 eV for Li, 0.00 eV for Pd and −1.26 eV for O, in equilibrium with elemental Pd and solid LiPd₃O₄ (structure by analogy). The limit depends on how stable solid LiPd₃O₄ really is, for which only a predicted structure was used.", "In that growth, with the Fermi level at the conduction-band bottom, the formation energies, in the order in which the acceptors would pin it, are −1.24 eV for Li on Pd (−), −0.99 eV for the Li vacancy (−), −1.01 eV for the Pd vacancy (2−), −1.21 eV for O on Pd (3−, spin 1/2), −1.11 eV for O on Pd (4−, spin 1), 0.09 eV for interstitial O (−, spin 1/2), 0.79 eV for O on Pd (5−, spin 1/2), 0.27 eV for the Pd vacancy (−, spin 1/2), 1.20 eV for O on Pd (2−), 6.41 eV for Pd on O (4−), 1.96 eV for O on Li (−), 4.46 eV for Li on O (2−, spin 1/2), 2.63 eV for O on Pd (−, spin 1/2), 5.59 eV for Pd on O (2−) and 4.06 eV for Li on O (−). Where a defect costs more at a greater charge, by these energies it never takes that charge with the Fermi level in the gap. Li on Pd (−) has 4 O at 2.05 Å, where Pd had 4 O at 2.04 Å.", "The O vacancy (2+), the O vacancy (+), O on Li (3+), O on Li (2+), O on Pd (2+), O on Pd (+), Li on O (3+), Li on O (2+), Pd on O (4+) and Pd on O (3+) are left out, since each doesn't hold that charge here, and takes electrons from the valence band or from distant atoms. Interstitial O (2−), O on Li (3−), O on Li (2−), Li on O (3−), Pd on O (−) and Pd on O (3−) are left out, since each doesn't hold that charge here, and gives electrons to the conduction band or to distant atoms. Whether a defect holds a charge was tested only in PBEsol or r²SCAN, so a state that is left out might be held with the Fermi level between r²SCAN's band edge and HSE06's. The p-type limit lies beyond r²SCAN's own band edge, so such a state could pin the Fermi level sooner. A hole or an electron in a wide orbital that is made of a band's own states is taken to move with that band's edge from r²SCAN to HSE06. The formation energies above include that change, which is 0.66 eV for O on Pd (5−, spin 1/2), 0.66 eV for Li on O (2−, spin 1/2), 1.33 eV for Pd on O (2−) and 1.33 eV for Pd on O (4−).", "A self-trapped hole in the perfect crystal, which isn't counted here, costs nothing with the Fermi level perhaps 0.23 eV above the valence-band top, so by this method it pins the Fermi level there first."]}, "run_times": {"this_property": ["Our DFT code, r²SCAN single point (5 atoms, 200 k-points): 5 s on 4 vCPUs (AMD EPYC).", "Our DFT code, HSE06 single point with band energies (5 atoms, 243 k-points, bands at 6 k-points): 20 s on 16 vCPUs (AMD EPYC).", "Our DFT code, r²SCAN single point with band energies (5 atoms, 384 k-points, bands at 4 k-points): 7 s on 4 vCPUs (AMD EPYC).", "Our DFT code, r²SCAN DFPT Γ-point phonons, permittivity and Born charges with their ground state (5 atoms, 320 k-points, further k-points of its own for the field's response): 16 s on 16 vCPUs (AMD EPYC).", "pydefect, finite-size charge corrections, 86 runs: 2 to 4 s each on 4 vCPUs, summing to 3.7 min.", "Its runs, timed or not, include those on the perfect crystal, and any on an element, but not those behind its hull of competing phases."]}}